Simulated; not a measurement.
{"material": "amorphous Nb₀.₇Ti₀.₃O₂.₃₅ on 4H-SiC", "family": "amorphous insulators on GaN and silicon carbide", "design": {"channel": "4H-SiC", "host": "Nb", "guest": "Ti", "share": 0.3, "nitrogen": 0}, "what": "one cell of amorphous Nb₀.₇Ti₀.₃O₂.₃₅", "formula": "Nb22Ti9O73", "method": "Quenched from the melt with the learned potential PET-MAD, which also gave the vibrations, and relaxed with its cell in r²SCAN (our DFT code). The gap with vibrations is from one snapshot, so its difference from the gap at rest is noisy. A gap is at Γ. It passes over one filled level for every 20 anions, and up to as many empty ones that are spread over fewer than ten atoms. The optical permittivity is from r²SCAN in VASP.", "check_against_measurements": {"summary": "Barriers for holes were compared with 18 photoemission values from three groups, mostly of simple oxides on GaN. A change of insulator within one group's values was 0.63 eV off, against 1.03 eV for predicting no change, but among the metal oxides alone it was hardly better than predicting no change. Barriers for electrons failed the same check (1.6 eV off, no better than no change), and oxynitrides, the interface's own dipole and the other properties are unchecked.", "properties": {"barrier for holes": {"bar": "missed, with an error in a change of 0.63 eV, where 0.5 was allowed and predicting no change gives 1.03", "least_change_taken_as_resolved": "0.65 eV"}}, "failed": {"barrier for electrons": "an error in a change of 1.63 eV, against a bar of 0.50 and 1.60 for predicting no change"}}, "known_limit": "Against 12 measured cases on GaN and SiC, ten of this method's conduction edges were within about 0.8 eV, as often high as low. MgO's was about 3 eV too low, and that of an oxide of Al and Ti 1.5 eV too high. So a change in the barrier for electrons between insulators was no better than predicting none.", "caveats": ["By our own rule, a cell is partly crystallised if its cations' strongest Bragg peak is over half a perfect crystal's. Glassy ones have 0.15 to 0.4 of it, and some lie between.", "The hybrid's gaps of these glasses can miss those of real films by about 2 eV either way. Silica's is 9.9 eV against a measured 8.9 (Afanas'ev and Stesmans, 2000), and MgO's barriers on GaN are 2.3 eV for holes and 0.1 for electrons, against a measured 1.2 and 2.8 (Supardan and colleagues, 2019)."], "quench_ps": 14.7, "partly_crystallised": false, "density_g_cm3": 3.067, "optical_permittivity_zz": 3.143, "gap_ev": {"r2scan": 3.497, "hse06": 4.584, "dielectric_dependent_pbe0": 5.982, "dielectric_dependent_pbe0_with_vibrations": 5.749}, "cations": {"Nb": {"anions_around": 5.318, "median_bond_angstrom": 1.93}, "Ti": {"anions_around": 4.778, "median_bond_angstrom": 1.865}}, "largest_force_left_ev_angstrom": 0.011, "structure_from_learned_potential": {"lattice_angstrom": [[12.631, 0.0, 0.0], [0.0, 12.631, 0.0], [0.0, 0.0, 12.631]], "sites_fractional": [["O", 0.3967, 0.2753, 0.2711], ["Nb", 0.4737, 0.0819, 0.9729], ["Nb", 0.4109, 0.7788, 0.2477], ["Nb", 0.6245, 0.5999, 0.5075], ["O", 0.1555, 0.5052, 0.4678], ["O", 0.5006, 0.3326, 0.4685], ["O", 0.2716, 0.6507, 0.5296], ["Nb", 0.0604, 0.4684, 0.3525], ["Nb", 0.4536, 0.4214, 0.6688], ["O", 0.3191, 0.7269, 0.3604], ["O", 0.3544, 0.4901, 0.3655], ["O", 0.598, 0.6099, 0.0465], ["Nb", 0.2097, 0.0347, 0.9273], ["Ti", 0.7095, 0.4642, 0.6995], ["O", 0.5264, 0.1158, 0.6072], ["O", 0.6827, 0.7483, 0.5298], ["O", 0.424, 0.5111, 0.7813], ["O", 0.4586, 0.1071, 0.8255], ["Nb", 0.3226, 0.9903, 0.4077], ["O", 0.4768, 0.1253, 0.1223], ["Ti", 0.4148, 0.1413, 0.6916], ["Nb", 0.962, 0.3763, 0.6058], ["O", 0.5928, 0.3774, 0.7099], ["O", 0.6147, 0.1297, 0.9605], ["O", 0.5262, 0.6814, 0.8368], ["O", 0.0861, 0.3254, 0.3232], ["O", 0.5885, 0.0362, 0.3068], ["O", 0.0588, 0.6314, 0.6071], ["O", 0.4157, 0.1034, 0.385], ["Nb", 0.6402, 0.6278, 0.9078], ["O", 0.9734, 0.1441, 0.7185], ["O", 0.7551, 0.8623, 0.6925], ["Ti", 0.2588, 0.5889, 0.3866], ["O", 0.8565, 0.134, 0.9066], ["O", 0.472, 0.935, 0.9829], ["O", 0.5448, 0.8285, 0.2724], ["O", 0.6076, 0.2505, 0.2997], ["Nb", 0.9819, 0.0765, 0.8446], ["O", 0.3059, 0.4467, 0.608], ["O", 0.3298, 0.7189, 0.9021], ["O", 0.3965, 0.2811, 0.6903], ["O", 0.3655, 0.7986, 0.1096], ["Ti", 0.7232, 0.0884, 0.8736], ["O", 0.96, 0.4445, 0.4781], ["O", 0.1272, 0.8385, 0.68], ["O", 0.6919, 0.2029, 0.5028], ["Nb", 0.1305, 0.2151, 0.4256], ["O", 0.2628, 0.2868, 0.4444], ["O", 0.7645, 0.3777, 0.3449], ["Nb", 0.3416, 0.8484, 0.9672], ["O", 0.2452, 0.608, 0.7419], ["O", 0.7798, 0.6026, 0.446], ["Ti", 0.3832, 0.6543, 0.7817], ["O", 0.9396, 0.5226, 0.285], ["O", 0.1561, 0.56, 0.2828], ["O", 0.0778, 0.1033, 0.9614], ["O", 0.0809, 0.2521, 0.557], ["O", 0.3095, 0.9392, 0.8503], ["O", 0.882, 0.252, 0.5748], ["Nb", 0.0094, 0.7586, 0.6478], ["O", 0.6113, 0.5374, 0.36], ["O", 0.3245, 0.921, 0.2829], ["O", 0.4528, 0.8945, 0.4512], ["O", 0.2698, 0.8952, 0.5255], ["O", 0.8326, 0.0263, 0.5582], ["Nb", 0.949, 0.1169, 0.5574], ["Ti", 0.3785, 0.3487, 0.3903], ["Nb", 0.4997, 0.1615, 0.2654], ["Ti", 0.1853, 0.975, 0.6492], ["O", 0.2009, 0.083, 0.4016], ["O", 0.6871, 0.4332, 0.535], ["Nb", 0.7926, 0.522, 0.3275], ["O", 0.5449, 0.4288, 0.1691], ["O", 0.4987, 0.6942, 0.4786], ["Nb", 0.3779, 0.7658, 0.5232], ["O", 0.0757, 0.0256, 0.5813], ["Nb", 0.1907, 0.5323, 0.6288], ["O", 0.3978, 0.7498, 0.6696], ["O", 0.7039, 0.1078, 0.7339], ["O", 0.4522, 0.6383, 0.2188], ["Nb", 0.5795, 0.556, 0.1972], ["O", 0.1379, 0.0287, 0.7886], ["O", 0.9918, 0.1361, 0.4169], ["Nb", 0.6516, 0.325, 0.4372], ["O", 0.7363, 0.5763, 0.2037], ["O", 0.7487, 0.7307, 0.9006], ["O", 0.8551, 0.4326, 0.6895], ["O", 0.7345, 0.9483, 0.8944], ["O", 0.2989, 0.0691, 0.6437], ["O", 0.6414, 0.9616, 0.5294], ["Ti", 0.5947, 0.9212, 0.3809], ["O", 0.9359, 0.9373, 0.8366], ["O", 0.5048, 0.5207, 0.5699], ["O", 0.695, 0.5072, 0.8455], ["Nb", 0.7692, 0.8624, 0.5231], ["Ti", 0.6652, 0.0912, 0.5951], ["Nb", 0.8125, 0.8408, 0.819], ["O", 0.9257, 0.7415, 0.7673], ["O", 0.7405, 0.881, 0.3797], ["O", 0.6804, 0.5937, 0.653], ["O", 0.9154, 0.8132, 0.5431], ["O", 0.087, 0.4303, 0.675], ["O", 0.2137, 0.9167, 0.0198], ["O", 0.3172, 0.1236, 0.9731]]}, "structure_after_r2scan": {"lattice_angstrom": [[12.622, 0.026, 0.077], [0.026, 12.706, -0.211], [0.077, -0.211, 12.301]], "sites_fractional": [["O", 0.3935, 0.2824, 0.3081], ["Nb", 0.4596, 0.0905, 0.9823], ["Nb", 0.4287, 0.7893, 0.2499], ["Nb", 0.634, 0.5995, 0.5087], ["O", 0.1602, 0.5049, 0.4505], ["O", 0.5001, 0.3441, 0.497], ["O", 0.275, 0.6474, 0.5189], ["Nb", 0.0713, 0.4562, 0.3328], ["Nb", 0.4671, 0.4191, 0.6705], ["O", 0.3197, 0.7273, 0.3518], ["O", 0.3625, 0.4905, 0.3639], ["O", 0.6002, 0.6094, 0.0517], ["Nb", 0.1977, 0.032, 0.9412], ["Ti", 0.7224, 0.4729, 0.6978], ["O", 0.5169, 0.1089, 0.6131], ["O", 0.6909, 0.7471, 0.5138], ["O", 0.4226, 0.5096, 0.7842], ["O", 0.4405, 0.1186, 0.8338], ["Nb", 0.3154, 0.9847, 0.3999], ["O", 0.4574, 0.1354, 0.1368], ["Ti", 0.404, 0.1473, 0.6952], ["Nb", 0.9684, 0.3756, 0.5975], ["O", 0.6015, 0.3807, 0.7136], ["O", 0.6018, 0.1328, 0.9718], ["O", 0.526, 0.6834, 0.8381], ["O", 0.1001, 0.3114, 0.3121], ["O", 0.5915, 0.05, 0.3103], ["O", 0.0673, 0.6325, 0.6009], ["O", 0.4112, 0.0956, 0.3957], ["Nb", 0.6406, 0.6318, 0.9117], ["O", 0.9619, 0.1467, 0.7254], ["O", 0.7518, 0.8634, 0.6894], ["Ti", 0.2644, 0.5886, 0.3675], ["O", 0.8434, 0.1366, 0.9199], ["O", 0.4622, 0.9459, 0.9849], ["O", 0.5667, 0.8393, 0.2456], ["O", 0.5991, 0.2618, 0.3105], ["Nb", 0.9702, 0.0814, 0.8546], ["O", 0.3211, 0.4465, 0.581], ["O", 0.3233, 0.7243, 0.8949], ["O", 0.3951, 0.288, 0.6942], ["O", 0.3831, 0.7948, 0.1056], ["Ti", 0.7125, 0.0879, 0.8839], ["O", 0.9689, 0.4365, 0.465], ["O", 0.1269, 0.8415, 0.6757], ["O", 0.6825, 0.2016, 0.5124], ["Nb", 0.129, 0.2085, 0.4234], ["O", 0.2554, 0.277, 0.4629], ["O", 0.7737, 0.3615, 0.3542], ["Nb", 0.3364, 0.8503, 0.9709], ["O", 0.2497, 0.6025, 0.7342], ["O", 0.7911, 0.5931, 0.436], ["Ti", 0.3887, 0.6539, 0.7777], ["O", 0.9477, 0.5016, 0.2662], ["O", 0.1665, 0.5436, 0.2595], ["O", 0.0648, 0.1009, 0.9762], ["O", 0.0727, 0.2468, 0.5613], ["O", 0.2982, 0.9424, 0.8546], ["O", 0.8764, 0.2561, 0.5735], ["Nb", 0.0116, 0.759, 0.642], ["O", 0.617, 0.52, 0.3635], ["O", 0.3201, 0.9203, 0.2671], ["O", 0.4537, 0.8779, 0.413], ["O", 0.2815, 0.8956, 0.5218], ["O", 0.8253, 0.0279, 0.5578], ["Nb", 0.942, 0.1201, 0.5594], ["Ti", 0.3684, 0.3633, 0.4333], ["Nb", 0.4878, 0.1698, 0.2812], ["Ti", 0.1776, 0.9815, 0.6566], ["O", 0.1947, 0.0763, 0.3908], ["O", 0.6937, 0.4392, 0.5398], ["Nb", 0.8031, 0.5018, 0.3211], ["O", 0.5304, 0.4265, 0.161], ["O", 0.5045, 0.6901, 0.4701], ["Nb", 0.3811, 0.7599, 0.5124], ["O", 0.0702, 0.0281, 0.583], ["Nb", 0.1991, 0.5313, 0.6161], ["O", 0.3988, 0.7462, 0.6631], ["O", 0.6949, 0.1015, 0.7398], ["O", 0.4684, 0.6463, 0.2315], ["Nb", 0.5807, 0.5453, 0.2012], ["O", 0.1279, 0.0337, 0.7959], ["O", 0.9877, 0.1329, 0.4154], ["Nb", 0.6533, 0.3236, 0.4447], ["O", 0.7392, 0.5444, 0.1954], ["O", 0.7476, 0.7348, 0.9038], ["O", 0.8664, 0.4396, 0.6899], ["O", 0.7257, 0.9492, 0.8999], ["O", 0.2881, 0.0765, 0.6454], ["O", 0.6348, 0.9558, 0.5256], ["Ti", 0.6029, 0.9273, 0.3663], ["O", 0.9277, 0.9428, 0.8395], ["O", 0.5199, 0.5378, 0.5886], ["O", 0.6988, 0.5119, 0.8485], ["Nb", 0.7735, 0.8649, 0.5166], ["Ti", 0.6565, 0.085, 0.5978], ["Nb", 0.8081, 0.8431, 0.819], ["O", 0.926, 0.7476, 0.7643], ["O", 0.7502, 0.8914, 0.3713], ["O", 0.7061, 0.6038, 0.6533], ["O", 0.9188, 0.8156, 0.5369], ["O", 0.0969, 0.431, 0.6619], ["O", 0.2094, 0.913, 0.0326], ["O", 0.2991, 0.124, 0.9896]]}, "run_times": ["r²SCAN and HSE06 on the channel's crystal in our DFT code (8 atoms): 8 s on 16 vCPUs (Intel Xeon).", "melt, quench and vibrations of the glass with PET-MAD, 6 runs (104 atoms): 1,770 to 3,631 s each on 4 vCPUs (AMD EPYC).", "r²SCAN relaxation of the glass in our DFT code, 6 runs (104 atoms): 393 to 1,127 s each on 16 vCPUs (AMD EPYC, Intel Xeon).", "levels of the glass in our DFT code, once with HSE06 and twice with dielectric-dependent PBE0, 6 runs (104 atoms): 400 to 1,163 s each on 16 vCPUs (AMD EPYC, Intel Xeon).", "melt and quench of the insulator on the channel with PET-MAD, 10 runs (274 atoms): 1,018 to 2,851 s each on 16 vCPUs (AMD EPYC, Intel Xeon).", "r²SCAN relaxation of the stack in our DFT code, 10 runs (370 atoms): 325 to 964 s each on 16 vCPUs (Intel Xeon)."]}